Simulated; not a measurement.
{"formula": "Hf3Co8Ga", "space_group": "R3m", "property": "magnetic moments under pressure", "method": {"name": "r²SCAN, from cells of slightly less and more volume with the shape and atoms relaxed, at 0 K", "program": "dft", "known_error": "In our tests of r²SCAN on three strongly magnetic metals, the net moment's fall with pressure was within 12% of the measured one in two of them, but three times too small in YFe₂, and in 29 crystals whose d ln m/d ln V was 1 or more, another meta-GGA found no magnetic order in half, and typically differed by a factor of two in the rest."}, "notes": ["The values leave out spin–orbit coupling.", "The remaining notes are on the crystal's structure and ground state.", "r²SCAN puts the magnetic metals Cr, Fe and Co too low in energy beside many of their compounds, so one that has been made can seem unstable, most of all where that element is among its competing phases.", "r²SCAN can give a metal moments that are too large, or that the real one lacks, and can choose the wrong order."], "structure": {"cell": {"a": 4.826, "c": 23.633}, "sites": [["Hf", "3a", 0, 0, 0], ["Hf", "3a", 0, 0, 0.1274], ["Hf", "3a", 0, 0, 0.5096], ["Co", "3a", 0, 0, 0.3168], ["Co", "3a", 0, 0, 0.8166], ["Co", "9b", 0.1662, 0.8338, 0.3996], ["Co", "9b", 0.1659, 0.8341, 0.8997], ["Ga", "3a", 0, 0, 0.6327]], "relaxed_in": "r²SCAN", "starting_structure": "a calculated one from the Alexandria database"}, "values": {"log_moment_slope_with_log_volume": 1.5, "hydrostatic_bulk_modulus_GPa": 178}, "ground_state": {"method": "r²SCAN", "program": "dft", "energy_above_hull_meV_per_atom": 58, "magnetic_order": "ferromagnetic"}, "notes_on_the_results": {"notes": ["With 2% less and more volume (steps of 0.02 in ln V), and the shape and atoms relaxed, in the same magnetic order, the pressure changes by +3.72 and −3.39 GPa, which is a bulk modulus of 178 GPa. Each 1% of volume changes a by 0.33% and c by 0.33%.", "The integral of the spin density's size, which is 1.14 μB per atom, changes by −3.00% when squeezed and by +3.01% when stretched, so d ln m/d ln V is 1.50. The net moment changes by −0.179 and +0.185 μB per formula unit."]}, "run_times": {"this_property": ["r²SCAN relaxation in a fixed cell, 5 runs (12 atoms, 500 k-points, spin-polarised): from 41 s (3 steps) to 54 s (4 steps) on 16 vCPUs (AMD EPYC), summing to 3.8 min."]}}